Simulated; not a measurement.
{"title": "The residual resistivity of NiSi (MnP type) with S on sites of Si, 12.0 for each 100 of all its sites, which is 24% of its Si sites", "composition, at.%": {"Ni": 50.0, "Si": 38.0, "S": 12.0}, "the perfect crystal": "NiSi (MnP type), Pnma (62)", "series": ["The residual resistivity of NiSi (MnP type) with S on sites of Si", "The residual resistivity of NiSi (MnP type) with defects, about 12 for each 100 of all the crystal's sites", "The residual resistivity of silicides with S on sites of Si, about 12 for each 100 of all the crystal's sites"], "method": "The Kubo–Greenwood formula, summed by our own script on the levels and velocities of plane-wave PAW DFT in VASP 6.6.1, in r²SCAN, PBEsol and LDA, all on structures that PBEsol relaxed at 400 eV on 2×2×2 k-points. Each method has one self-consistent run on each cell, on 8 other inequivalent k-points, at 400 eV, with a Gaussian smearing of 0.1 eV and the PBE PAW datasets Si, S and Ni. These cells have no spin, since PBEsol, begun with parallel moments, had kept none over 0.15 μB by the end of its relaxation, though its iterations can lose weak ones. A periodic cell conducts perfectly by itself, so each one's conductivity, as a mean over directions, was summed with an added scattering rate η of 0.1 to 0.5 eV (a Lorentzian's half width), and fitted to 1/(ρ + aη) + cη. The result is the cells' mean ρ, and the extrapolation is our own. The atoms are at rest, so it leaves out phonons, as well as grain boundaries, surfaces, spin–orbit coupling and localisation beyond the cell.", "structures found by": "Three supercells of different shapes each had 96 Ni and 96 Si sites. In each, 23 random Si atoms were replaced by S. Each cell was shaken and relaxed on the learned potential PET-MAD, and PBEsol then relaxed its atoms and its cell. The disorder is frozen in, and wasn't annealed. We didn't calculate whether the crystal would hold so much, or would hold it in this form, so a real film may instead have other defects, clusters or a second phase.", "our tests": "We compared about 680 of our results with about 3 defects for each 100 sites, in PBEsol, with the dilute limit by another method and program, which they needn't match exactly. In hosts with ample carriers, about 530 defects with no spin gave a median of 0.99 times that limit, with four fifths between 0.78 and 1.22 times, and all between 0.3 and 2.5. Another 70 weak scatterers, whose limit is under 5 µΩ·cm, gave 0.8 to 2.3 times, and 34 that were run with spin 0.2 to 1.9. In semimetals and other hosts with few carriers, 46 gave 0.1 to 3.3 times. That leaves out the cases that we call unresolved and ten whose guests lay in another place, and no larger amount was compared. The functionals share these errors, so their spread is no bound on them.", "lab check": "This method narrowly passed its lab check on crystals. r²SCAN (or PBEsol, for three with moments) was off by a factor of 1.32 on average, where our limit for passing is 1.35, against the measured residual resistivities of 21 crystals with 2 to 26% of vacancies or solutes. It gave 0.6 to 1.3 times the measured value, but 3.5 times for one nitride whose perfect crystal is unstable. It put in the right order all ten pairs that differ only in amount, and whose measured values differ by over 20%. None had interstitials or exchanged atoms, and none was of NiAl, TiN, Ru, Mo, Rh or Ir.", "results": {"r²SCAN": {"the residual resistivity, in µΩ·cm": 105, "the same from each cell alone, µΩ·cm": [103, 110, 102], "the same from η of 0.2 to 0.6 eV, µΩ·cm": 105, "the same for the perfect crystal, which should give zero, µΩ·cm": 0.9, "states at the Fermi level, per eV and atom": 0.39, "the perfect crystal's states there": 0.26}, "PBEsol": {"the residual resistivity, in µΩ·cm": 98.3, "the same from each cell alone, µΩ·cm": [97.3, 103, 94.3], "the same from η of 0.2 to 0.6 eV, µΩ·cm": 98.9, "the same for the perfect crystal, which should give zero, µΩ·cm": 1.0, "states at the Fermi level, per eV and atom": 0.42, "the perfect crystal's states there": 0.27}, "LDA": {"the residual resistivity, in µΩ·cm": 97.4, "the same from each cell alone, µΩ·cm": [96.5, 103, 93.2], "the same from η of 0.2 to 0.6 eV, µΩ·cm": 98.0, "the same for the perfect crystal, which should give zero, µΩ·cm": 0.9, "states at the Fermi level, per eV and atom": 0.41, "the perfect crystal's states there": 0.27}}, "the methods' range, as % of their mean": 8, "the resistivity over the number of defects for each 100 of all the sites, µΩ·cm": {"r²SCAN": 8.8, "PBEsol": 8.2, "LDA": 8.1}, "each element's rough share of the states at the Fermi level within the atoms' spheres, in r²SCAN, %": {"Ni": 79, "Si": 13, "S": 9}, "the relaxed cells, in PBEsol": {"density, g/cm³": 6.03, "the perfect crystal's density, g/cm³": 6.09, "swelling over the perfect crystal with as many sites, % by volume (unsure by 0.5 points or more)": 2.1, "the largest principal strain of any cell against the perfect crystal, at equal volumes, % (unsure by up to 2 points)": 2.7, "rms move of the atoms from their sites, Å": 0.12, "shortest and typical distance from an atom of the first element to the nearest of the second, Å": {"S–S": [2.89, 3.18], "S–Si": [2.59, 2.77], "S–Ni": [2.16, 2.21], "Si–Si": [2.57, 2.66], "Si–Ni": [2.21, 2.28], "Ni–Ni": [2.51, 2.58]}}, "the first cell": {"vectors, Å": [[-0.004, 6.696, -11.316], [-10.089, -6.769, -5.704], [-10.101, 6.785, 5.707]], "atoms, Å": [["Si", -14.24, 0.85, -5.16], ["Si", -13.61, 2.6, -2.33], ["Si", -11.09, 2.59, -0.41], ["Si", -10.96, 9.27, -6.01], ["Si", -11.69, 7.49, -8.94], ["Si", -14.29, 4.24, -10.82], ["Si", -13.49, 5.89, -7.88], ["Si", -11.12, 6.01, -6.09], ["Si", -14.09, 4.24, -5.03], ["Si", -13.59, 5.99, -2.28], ["Si", -11.02, 5.93, -0.51], ["Si", -11.78, 4.27, -3.29], ["Si", -14.29, 4.24, 0.44], ["Si", -3.48, -0.83, -2.33], ["Si", -11.01, 12.6, -6.05], ["Si", -14.25, 7.63, -5.13], ["Si", -3.47, 2.5, -8.07], ["Si", -11.02, 9.3, -0.38], ["Si", -11.69, 7.61, -3.23], ["Si", -9.11, -2.54, -5.17], ["Si", -8.56, -0.88, -2.34], ["Si", -6.0, 5.84, -11.85], ["Si", -6.66, -2.56, -3.39], ["Si", -8.62, 2.48, -8.08], ["Si", -6.7, 0.83, -8.94], ["Si", -9.22, 0.84, -5.2], ["Si", -6.64, 0.75, -3.3], ["Si", -9.2, 0.89, 0.46], ["Si", -5.94, 9.25, -6.04], ["Si", -6.61, 7.52, -8.95], ["Si", -9.13, 4.2, -10.87], ["Si", -8.45, 5.94, -8.05], ["Si", -6.7, 4.15, -9.06], ["Si", -8.47, 5.92, -2.26], ["Si", -5.98, 5.91, -0.49], ["Si", -6.63, 4.28, -3.25], ["Si", -9.22, 4.23, 0.41], ["Si", -16.0, 5.89, -11.82], ["Si", -6.55, 4.24, 2.37], ["Si", -9.19, 7.61, -5.13], ["Si", -6.61, 7.55, -3.25], ["Si", -9.18, 7.58, 0.51], ["Si", -18.62, 2.5, -2.33], ["Si", -16.02, 2.49, -0.5], ["Si", -16.77, 0.81, -3.32], ["Si", -9.14, 10.95, -5.15], ["Si", -18.53, 5.87, -8.09], ["Si", -16.55, 4.29, -9.02], ["Si", -4.11, 0.78, -5.16], ["Si", -1.6, 0.79, -3.36], ["Si", -4.12, 0.73, 0.45], ["Si", -11.67, 0.68, -14.71], ["Si", -4.15, 4.15, -10.86], ["Si", -3.46, 5.79, -8.04], ["Si", -11.07, -0.96, -11.91], ["Si", -1.62, 4.15, -8.94], ["Si", -4.13, 4.2, -5.2], ["Si", -13.63, -0.86, -8.05], ["Si", -11.58, -2.51, -9.11], ["Si", -14.13, -2.46, -5.2], ["Si", -13.57, -0.88, -2.35], ["Si", -11.02, 5.85, -11.82], ["Si", -11.75, -2.55, -3.31], ["Si", -14.05, 0.88, -10.82], ["Si", -11.0, 2.49, -6.12], ["Si", -11.79, 0.77, -9.01], ["Si", -9.15, -5.98, -5.18], ["Si", -8.5, 2.47, -13.82], ["Si", -5.97, 2.49, -11.81], ["Si", -16.76, 7.56, -9.02], ["Si", -9.23, -2.58, -10.88], ["Si", -8.59, -0.86, -7.99], ["Si", -5.97, -0.85, -6.12], ["S", -11.59, 0.87, -3.28], ["S", -13.6, 0.78, 0.63], ["S", -13.81, 9.25, -7.94], ["S", -11.13, 4.1, -9.01], ["S", -11.63, 4.3, 2.46], ["S", -9.0, 0.71, -10.97], ["S", -6.11, 2.52, -6.1], ["S", -8.58, 2.56, -2.36], ["S", -6.04, 2.51, -0.41], ["S", -8.54, 9.26, -8.01], ["S", -6.09, 5.88, -6.14], ["S", -9.1, 4.3, -5.17], ["S", -8.55, 5.94, 3.32], ["S", -8.49, 9.3, -2.33], ["S", -16.14, 2.55, -6.04], ["S", -16.18, 5.88, -6.11], ["S", -3.47, 2.51, -2.43], ["S", -11.09, -4.27, -6.12], ["S", -13.74, 2.41, -13.75], ["S", -11.28, 2.44, -11.83], ["S", -11.2, -0.88, -6.2], ["S", -13.61, 2.6, -7.99], ["S", -16.76, 4.24, -3.21], ["Ni", -15.11, 0.85, -1.84], ["Ni", -12.65, 2.49, -4.54], ["Ni", -10.15, 2.62, -3.94], ["Ni", -12.57, 0.86, -1.28], ["Ni", -15.1, 7.54, -7.37], ["Ni", -12.64, 2.69, 1.29], ["Ni", -10.15, 2.54, 1.75], ["Ni", -12.6, 7.71, -6.71], ["Ni", -15.02, 4.25, -7.28], ["Ni", -12.54, 5.57, -10.02], ["Ni", -10.09, 5.95, -9.63], ["Ni", -12.56, 4.19, -6.62], ["Ni", -15.15, 4.28, -1.74], ["Ni", -12.7, 6.01, -4.5], ["Ni", -10.16, 5.93, -3.85], ["Ni", -12.6, 4.26, -1.08], ["Ni", -5.02, 4.19, -13.07], ["Ni", -12.67, 5.89, 1.1], ["Ni", -10.15, 5.89, 1.72], ["Ni", -12.59, 10.91, -6.7], ["Ni", -5.03, 0.87, -7.38], ["Ni", -12.67, 9.28, -4.53], ["Ni", -10.1, 9.3, -3.82], ["Ni", -12.59, 7.66, -1.03], ["Ni", -10.08, 4.07, -13.06], ["Ni", -7.66, -0.81, -4.61], ["Ni", -5.09, -0.89, -3.93], ["Ni", -7.55, 4.09, -12.49], ["Ni", -10.11, 0.83, -7.44], ["Ni", -7.67, 2.47, -10.29], ["Ni", -5.15, 2.48, -9.6], ["Ni", -7.57, 0.8, -6.76], ["Ni", -10.06, 0.89, -1.66], ["Ni", -7.6, 2.47, -4.47], ["Ni", -5.11, 2.53, -3.88], ["Ni", -7.53, 0.81, -1.12], ["Ni", -10.03, 7.58, -7.35], ["Ni", -7.61, 2.58, 1.14], ["Ni", -5.08, 2.49, 1.64], ["Ni", -7.51, 7.62, -6.72], ["Ni", -10.04, 4.32, -7.16], ["Ni", -7.63, 5.91, -10.26], ["Ni", -5.12, 5.81, -9.6], ["Ni", -7.54, 4.16, -6.9], ["Ni", -10.07, 4.23, -1.76], ["Ni", -7.62, 5.96, -4.49], ["Ni", -5.08, 5.89, -3.99], ["Ni", -7.48, 4.2, -1.05], ["Ni", -10.02, 10.92, -7.29], ["Ni", -7.61, 5.85, 1.13], ["Ni", -15.19, -0.83, -3.95], ["Ni", -7.45, 10.96, -6.71], ["Ni", -10.04, 7.66, -1.69], ["Ni", -7.58, 9.3, -4.47], ["Ni", -15.18, 2.45, -9.55], ["Ni", -7.5, 7.62, -1.05], ["Ni", -10.07, 7.58, 3.97], ["Ni", -17.77, 2.49, -4.56], ["Ni", -15.21, 2.54, -3.92], ["Ni", -17.6, 0.85, -1.07], ["Ni", -10.03, 10.96, -1.69], ["Ni", -17.67, 5.84, -10.28], ["Ni", -15.08, 6.02, -9.6], ["Ni", -17.6, 4.23, -6.77], ["Ni", -4.99, 0.86, -1.76], ["Ni", -2.61, 2.52, -4.57], ["Ni", -10.15, -4.29, -9.59], ["Ni", -2.45, 0.79, -1.11], ["Ni", -4.99, 7.52, -7.32], ["Ni", -12.69, -4.27, -4.63], ["Ni", -10.2, -4.23, -3.98], ["Ni", -12.55, 0.68, -12.55], ["Ni", -5.02, 4.14, -7.45], ["Ni", -2.57, 5.78, -10.25], ["Ni", -10.13, -0.98, -15.27], ["Ni", -2.52, 4.11, -6.74], ["Ni", -4.98, 4.18, -1.69], ["Ni", -12.68, -0.9, -10.31], ["Ni", -10.15, -0.78, -9.69], ["Ni", -12.56, -2.58, -6.91], ["Ni", -15.07, 4.15, -13.03], ["Ni", -12.66, -0.77, -4.53], ["Ni", -10.16, -0.91, -3.97], ["Ni", -12.54, 4.22, -12.38], ["Ni", -15.07, 0.89, -7.37], ["Ni", -12.68, 2.73, -10.07], ["Ni", -10.13, 2.26, -9.82], ["Ni", -12.61, 0.84, -6.78], ["Ni", -10.02, 0.69, -13.16], ["Ni", -7.62, -4.25, -4.69], ["Ni", -15.21, 2.52, 1.67], ["Ni", -7.5, 0.85, -12.58], ["Ni", -10.03, -2.62, -7.4], ["Ni", -7.65, -0.93, -10.16], ["Ni", -15.2, 5.94, -3.88], ["Ni", -7.55, -2.58, -6.79]]}, "run_times": ["relaxations with the learned potential PET-MAD, and not DFT, 4 runs (192 atoms): 35 to 1,692 s each on 4 vCPUs (AMD EPYC).", "PBEsol test for moments, in VASP, 4 runs (192 atoms): 892 to 1,898 s each on 32 vCPUs (AMD EPYC).", "PBEsol relaxation, in VASP, 5 runs (192 atoms): 1,299 to 4,104 s each on 32 vCPUs (AMD EPYC, Intel Xeon).", "r²SCAN single point with optical matrix elements, in VASP, 6 runs (192 atoms): 1,381 to 2,721 s each on 32 vCPUs (AMD EPYC, Intel Xeon).", "PBEsol single point with optical matrix elements, in VASP, 6 runs (192 atoms): 1,241 to 2,511 s each on 32 vCPUs (AMD EPYC, Intel Xeon).", "LDA single point with optical matrix elements, in VASP, 6 runs (192 atoms): 884 to 1,533 s each on 32 vCPUs (AMD EPYC, Intel Xeon)."]}